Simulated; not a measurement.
{"formula": "BaAg2SnSe4", "space_group": "I222", "property": "Seebeck coefficient against doping and temperature", "of": {"carriers": "electrons"}, "method": {"name": "Boltzmann equation at a constant relaxation time, on r²SCAN's bands with spin–orbit coupling and without rVV10", "program": "The DFT code and BoltzTraP2 26.3.1", "known_error": "In our tests on 18 doped crystals with gaps under 1 eV in r²SCAN, it missed 76 measured coefficients by 24 μV/K in the median, and nine in ten by under 100."}, "notes": ["BoltzTraP2 interpolated the bands from 136 k-points that symmetry leaves distinct, and misses further points near the edges by about 1 meV.", "Each mass is that of one parabolic band with as many electrons and the same conductivity or Seebeck coefficient. Those are of the electrons alone, and count the undoped crystal's own among them.", "The values without an axis are for grains of all orientations side by side.", "While one sign of carrier conducts, the coefficient depends on how the relaxation time changes with energy, and not on its length. The second set of values has scattering in proportion to the density of states, which in doped crystals missed measurements by more, nearly always falling short, and sometimes had the wrong sign.", "Doping only moves the Fermi level in the static crystal's bands, which is crude at 10²¹ per cm³. Phonon drag and polarons are left out, and whether the crystal can be so doped or so heated isn't calculated.", "The remaining notes are on the crystal's structure and ground state.", "r²SCAN+rVV10 puts Cu's and Ag's filled d levels too high, so such a compound's gap is typically 0.6 to 1.1 eV too narrow, and can close."], "caution": "Some of these results are doubtful; see the notes after them.", "values": {"net_doping_per_cm3": [1e+18, 1e+19, 1e+20, 1e+21], "seebeck_coefficient_microvolt_per_K": {"300 K": [-335, -154, -58, -50], "600 K": [-386, -253, -121, -72], "900 K": [-73, -296, -185, -88]}, "seebeck_coefficient_with_scattering_by_density_of_states_microvolt_per_K": {"300 K": [-280, -108, 8, 60], "600 K": [-331, -177, -22, 67], "900 K": [-77, -207, -69, 51]}, "seebeck_coefficient_by_axis_microvolt_per_K": {"a": {"300 K": [-336, -156, -57, -51], "600 K": [-400, -254, -121, -71], "900 K": [-137, -308, -185, -87]}, "b": {"300 K": [-333, -152, -53, -43], "600 K": [-356, -245, -110, -64], "900 K": [36, -261, -171, -80]}, "c": {"300 K": [-334, -154, -68, -54], "600 K": [-399, -261, -136, -79], "900 K": [-120, -318, -201, -96]}}, "conductivity_over_relaxation_time_1e18_per_ohm_m_s": {"300 K": [0.098, 0.95, 7.4, 32], "600 K": [0.095, 0.83, 6.4, 27], "900 K": [0.29, 0.65, 4.8, 22]}, "conductivity_over_relaxation_time_by_axis_1e18_per_ohm_m_s": {"a": {"300 K": [0.14, 1.4, 11, 50], "600 K": [0.14, 1.2, 9.6, 41], "900 K": [0.39, 0.96, 7.2, 33]}, "b": {"300 K": [0.091, 0.87, 6.3, 22], "600 K": [0.087, 0.74, 5.4, 19], "900 K": [0.31, 0.57, 3.9, 16]}, "c": {"300 K": [0.059, 0.56, 4.7, 25], "600 K": [0.057, 0.51, 4.2, 21], "900 K": [0.17, 0.42, 3.2, 17]}}, "undoped_seebeck_coefficient_microvolt_per_K": {"300 K": -111, "600 K": -47, "900 K": 8}, "undoped_seebeck_coefficient_with_scattering_by_density_of_states_microvolt_per_K": {"300 K": -283, "600 K": -123, "900 K": -17}, "undoped_seebeck_coefficient_by_axis_microvolt_per_K": {"a": {"300 K": -237, "600 K": -130, "900 K": -61}, "b": {"300 K": 59, "600 K": 72, "900 K": 114}, "c": {"300 K": -152, "600 K": -85, "900 K": -40}}, "undoped_conductivity_over_relaxation_time_1e18_per_ohm_m_s": {"300 K": 0.00023, "600 K": 0.04, "900 K": 0.28}, "undoped_conductivity_over_relaxation_time_by_axis_1e18_per_ohm_m_s": {"a": {"300 K": 0.00031, "600 K": 0.052, "900 K": 0.37}, "b": {"300 K": 0.00026, "600 K": 0.044, "900 K": 0.32}, "c": {"300 K": 0.00014, "600 K": 0.023, "900 K": 0.17}}, "undoped_carriers_of_each_sign_per_cm3": {"300 K": 1400000000000000.0, "600 K": 2.5e+17, "900 K": 2.3e+18}, "fermi_level_above_the_conduction_band_bottom_eV": {"300 K": [-0.03, 0.04, 0.22, 0.44], "600 K": [-0.13, 0.0, 0.18, 0.4], "900 K": [-0.19, -0.09, 0.11, 0.36]}, "conductivity_mass_in_electron_masses": {"300 K": [0.29, 0.3, 0.38, 0.88], "600 K": [0.33, 0.34, 0.44, 1.0], "900 K": [0.46, 0.48, 0.59, 1.3]}, "seebeck_mass_in_electron_masses": {"300 K": [0.29, 0.3, 0.43, 1.7], "600 K": [0.34, 0.35, 0.49, 1.2], "900 K": [0.47, 0.48, 0.61, 1.0]}, "highest_power_factor_over_relaxation_time_1e10_W_per_m_K2_s": {"300 K": 8.0, "600 K": 14, "900 K": 20}, "doping_at_that_power_factor_per_cm3": {"300 K": 1e+21, "600 K": 8e+20, "900 K": 4e+20}, "seebeck_coefficient_at_that_power_factor_microvolt_per_K": {"300 K": -50, "600 K": -78, "900 K": -122}, "with_a_coefficient_of_at_least_100_microvolt_per_K": {"highest_power_factor_over_relaxation_time_1e10_W_per_m_K2_s": {"300 K": 2.3, "600 K": 11}, "doping_at_that_power_factor_per_cm3": {"300 K": 1e+19, "600 K": 2e+20}, "seebeck_coefficient_at_that_power_factor_microvolt_per_K": {"300 K": -132, "600 K": -101}}, "gap_of_these_bands_eV": 0.42}, "structure": {"cell": {"a": 7.14, "b": 7.463, "c": 8.339}, "sites": [["Ag", "4i", 0, 0, 0.3208], ["Ba", "2b", 0.5, 0, 0], ["Sn", "2d", 0, 0.5, 0], ["Se", "8k", 0.205, 0.3019, 0.1738]], "relaxed_in": "r²SCAN+rVV10", "starting_structure": "a measured one from the Crystallography Open Database"}, "ground_state": {"method": "r²SCAN+rVV10", "program": "dft", "energy_above_hull_meV_per_atom": 0, "magnetic_order": "none"}, "notes_on_the_results": {"notes": ["The undoped crystal's own electrons and holes change the coefficient by 10 μV/K or more up to 10¹⁸ per cm³ at 600 K and up to 10¹⁹ at 900 K, and the second set's often at heavier doping and lower temperature too. Those values hang on the gap, and on giving electrons and holes the same relaxation time. r²SCAN usually makes a gap too narrow. HSE06 gives these bands a gap of 0.88 eV.", "The bands have a gap of 0.42 eV, against a gap of 0.42 eV without spin–orbit coupling.", "Within 0.3 eV of their bottom, the conduction bands have minima at Γ (one valley) and at the zone-boundary point k = (0, 0, 1) (one valley, 0.20 eV higher). Here k is in the reciprocal axes of the conventional cell. Valleys with a barrier of under 15 meV between them count as one.", "The undoped values hang on the gap, and the coefficient above all on the assumption that electrons and holes have the same relaxation time. At 900 K the two sets disagree even in its sign, so the bands alone don't settle it. At 300 K they hold only for a perfect crystal, since a real one's defects can outnumber so few carriers.", "The highest power factor is sought among the dopings of 10¹⁷ to 10²¹ per cm³ that give the coefficient the carriers' own sign, and leave the Fermi level within 0.5 eV of the gap. At 300 K it is still rising at one of those limits. At 300 and 600 K its coefficient is under 100 μV/K in size, so the carriers' own conduction of heat would leave a poor thermoelectric."]}, "run_times": {"this_property": ["r²SCAN single point, 2 runs (8 atoms): 7 s (45 k-points) and 13 s (192 k-points) on 4 vCPUs (AMD EPYC).", "r²SCAN single point with band energies, 2 runs (8 atoms, 108 k-points): 13 s (bands at 8 k-points) and 33 s (bands at 95 k-points) on 4 vCPUs (AMD EPYC).", "r²SCAN+SOC single point with band energies, 4 runs (8 atoms, 96 k-points): from 19 s (bands at 4 k-points) to 45 s (bands at 74 k-points) on 16 vCPUs (AMD EPYC), summing to 2.2 min.", "BoltzTraP2, band interpolation and Boltzmann transport (8 atoms, 6 bands, 136 irreducible k-points): 7 s on 4 vCPUs (Intel Xeon).", "BoltzTraP2, band interpolation and search for valleys (8 atoms, 6 bands, 136 irreducible k-points): 6 s on 4 vCPUs (Intel Xeon).", "Together these used 40 vCPU-minutes."]}}